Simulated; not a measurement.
{"formula": "Cs3AgPo", "space_group": "P6_3/m", "property": "optical response and colour of a metal", "method": {"name": "r²SCAN+rVV10", "program": "dft", "known_error": "In our tests on 21 metals, its reflectance near 633 nm missed the measured one by 4 percentage points in the median, but by 19 to 28 in copper, TiN and AuAl₂, and in an earlier test by 38 in VN."}, "notes": ["The spectrum is that of independent particles, without local fields or spin–orbit coupling. The free electrons' damping isn't calculated, but taken as 0.1 eV. The transitions between bands are smeared by 0.1 eV, and their lifetimes, which would smooth peaks and dips, are left out.", "A reflectance is a flat surface's at normal incidence, and the colour is that of its mirror reflection in daylight. They and ε are means over polarisations. The film is free-standing and has that mean ε, and the sunlight is AM1.5G. The sphere is far smaller than the wavelength, and a value for a range is a mean over photon energy. The dip is the lowest clear local minimum from 390 to 750 nm, and its place is only rough.", "r²SCAN+rVV10 puts the filled d bands of Ag too high, so any transitions from them begin too low, in a true metal by some tenths of an eV.", "The remaining notes are on the crystal's structure and ground state.", "Nearly all the compounds of Po from which the hull is built are copies of like elements' compounds, so a missing competing phase is likelier than usual."], "caution": "Some of these results are doubtful; see the notes after them.", "values": {"unscreened_plasma_energy_of_free_electrons_eV": null, "polarisation_of_plasmon_and_onset": "none, as they are those of the mean ε", "lowest_plasmon_eV": null, "interband_onset_eV": null, "reflectance_percent": {"450 nm": 20, "550 nm": 17, "633 nm": 14, "650 nm": 14}, "permittivity_at_633_nm": {"ε1": 4.3, "ε2": 1.3}, "dip_in_reflectance": {"wavelength_nm": 620, "reflectance_percent": 14}, "interband_ε2": {"0.5 eV": 1.4, "0.75 eV": 0.22, "1 eV": 0.32, "1.25 eV": 1.4, "1.5 eV": 1.7, "2 eV": 1.2, "3 eV": 3.3, "5 eV": 2.8}, "colour_CIELAB": {"L*": 48, "a*": -5, "b*": -7, "C*": 9}, "sunlight_absorbed_by_an_opaque_piece_percent": 78, "daylight_through_a_10_nm_film_percent": 80, "width_of_hyperbolic_range_eV": 0.53, "absorption_of_a_small_sphere_in_water_um2_per_um3": {"400 to 700 nm": 8.7, "700 to 1350 nm": 11}, "mean_interband_ε2_from_800_to_2500_nm": 0.88}, "structure": {"cell": {"a": 10.083, "c": 5.563}, "sites": [["Cs", "6h", 0.3768, 0.079, 0.25], ["Ag", "2b", 0, 0, 0], ["Po", "2c", "1/3", "2/3", 0.25]], "relaxed_in": "r²SCAN+rVV10", "starting_structure": "a guess, made by putting other elements into another crystal's structure, with its cell estimated from like compounds, by learned potentials and a fit to DFT's volumes"}, "ground_state": {"method": "r²SCAN+rVV10", "program": "dft", "energy_above_hull_meV_per_atom": 43, "magnetic_order": "none"}, "notes_on_the_results": {"notes": ["In this method it is a semimetal, whose few free carriers depend on how the Fermi level is smeared. Their plasma energy comes out about 1.5 eV (0.7 across c and 2.4 along c), which is too rough to count as a value, and the plasmon gets none either.", "Up to 8 eV, the mean ε₂ of the transitions between bands has local peaks of 1.9 at 1.4 eV, 3.8 at 2.8 eV, 8.4 at 3.7 eV and 4.1 at 5.3 eV. It is already over 1 at 0.3 eV, the lowest energy that is looked at, so no onset is given. But it falls under 1 higher up. Counting only energies below 5 eV, it stays there longest from 0.52 eV, and that stretch ends at 1.13 eV.", "At 633 nm, by axis, ε is 5.8 + 1.3i across c and 1.3 + 1.1i along c. Depending on the polarisation, it reflects 18% across c and 5% along c, a contrast of 13 points.", "Between 0.5 and 5 eV, a small sphere of it in water absorbs with its most prominent peak at 1.02 eV, where its cross-section for each volume is 47 μm² per μm³ and ε is −3.6 + 0.78i for the polarisation that absorbs most. The sphere's plasmon needs ε₁ near −3.5 and a small ε₂.", "From 0.61 eV to 1.14 eV the crystal is hyperbolic: ε₁ is negative for one polarisation and positive for another, and in both larger in size than ε₂. The loss matters least at 0.77 eV, where ε is 2.8 + 0.26i across c and −11 + 1.5i along c. Its lower end is set by the positive ε₁, and just beyond it ε is 0.33 + 0.47i across c. Its upper end is set by the negative ε₁, and just beyond it ε is −0.83 + 0.91i along c."]}, "run_times": {"this_property": ["r²SCAN+rVV10 single point with independent-particle optics (10 atoms, 200 k-points, 126 empty bands, k·p interpolation between the k-points): 44 min on 16 vCPUs (Intel Xeon)."]}}